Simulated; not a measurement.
{"formula": "La2ZrS5", "space_group": "Pnma", "property": "relaxed structure and ground state", "method": {"name": "rev-vdW-DF2", "program": "VASP 6.6.1", "in_general": "The crystal is relaxed with density functional theory in VASP, a plane-wave PAW code, using rev-vdW-DF2, a nonlocal van der Waals functional, with spin. DFT starts from a learned potential's guess (PET-MAD or PET-OMat) where that lies near the starting structure, and from the starting structure too where the guess goes far. A few collinear magnetic orders are tried wherever a moment survives, and the relaxation keeps the starting symmetry unless such an order lowers it. All this is at 0 K, for perfectly ordered crystals, without zero-point energy, spin–orbit coupling or a Hubbard U. VASP gives the energies, forces and stresses, and our own optimiser moves the atoms and the cell, with the stress corrected for the finite cutoff."}, "structure": {"cell": {"a": 11.413, "b": 8.233, "c": 7.374}, "sites": [["La", "8d", 0.1708, 0.0021, 0.0625], ["Zr", "4c", 0.0107, 0.25, 0.5734], ["S", "4c", 0.0043, 0.25, 0.9428], ["S", "4c", 0.1943, 0.25, 0.3618], ["S", "4c", 0.2908, 0.25, 0.8428], ["S", "8d", 0.0717, 0.5356, 0.6798]], "relaxed_in": "rev-vdW-DF2", "starting_structure": "a measured one from the Crystallography Open Database", "before_relaxation": {"space_group": "Pnma", "cell": {"a": 11.478, "b": 8.201, "c": 7.38}, "sites": [["La", "8d", 0.1712, 0.0018, 0.0584], ["Zr", "4c", 0.01, 0.25, 0.5709], ["S", "4c", 0.0044, 0.25, 0.9423], ["S", "4c", 0.1931, 0.25, 0.3594], ["S", "4c", 0.2915, 0.25, 0.84], ["S", "8d", 0.0736, 0.5347, 0.6777]]}}, "values": {"volume_Å3_per_atom": 21.65, "density_g_per_cm3": 5.07, "formation_energy_eV_per_atom": -2.141, "band_gap_eV": 1.09, "least_direct_gap_eV": 1.09, "magnetic_order": "none"}, "measured": ["Measured at 100 K: a = 11.478 Å, b = 8.201 Å and c = 7.380 Å (Raw and Ibers, Acta Crystallographica E, 2011; COD 2232987). The relaxed volume is 0.3% smaller. In the measured cell, the relaxed fractional coordinates put every atom within 0.04 Å of its measured place."], "notes_on_the_results": {"notes": ["Relaxed La₂ZrS₅: space group Pnma, 32 atoms in the primitive cell, 21.65 Å³ per atom, 5.07 g/cm³", "Neighbours: La has 9 S at 2.88 to 3.37 Å. Zr has 7 S at 2.57 to 2.74 Å. S1 has 1 Zr at 2.72 Å and 4 La (2 at 2.88 and 2 at 2.93 Å). S2 has 1 Zr at 2.61 Å and 4 La (2 at 2.98 and 2 at 3.02 Å). S3 has 1 Zr at 2.59 Å and 4 La (2 at 2.94 and 2 at 2.96 Å). S4 has 2 Zr at 2.57 and 2.74 Å (107° apart) and 3 La (1 at 3.06, 1 at 3.08 and 1 at 3.37 Å). The shortest La–Zr distance is 3.98 Å.", "Formation energy: −2.141 eV per atom, from double hcp La (space group P6_3/mmc), hcp Zr (space group P6_3/mmc) and orthorhombic S₈ (space group Fddd).", "Magnetism: no moments survive from a start with parallel spins.", "Band gap (rev-vdW-DF2): 1.09 eV, direct, at Γ."]}, "run_times": {"this_calculation": ["The learned potential PET-MAD, first guess at the structure, which DFT may not use (32 atoms): 15 s on 4 vCPUs (AMD EPYC).", "VASP, rev-vdW-DF2 single point, 2 runs (32 atoms): 4.3 min (8 k-points, spin-polarised, light settings) and 6.6 min (36 k-points) on 32 vCPUs (AMD EPYC).", "The learned potential PET-OMat, finite-difference Hessian to precondition DFT's relaxation (32 atoms): 14 s on 4 vCPUs (AMD EPYC).", "VASP, rev-vdW-DF2 relaxation (32 atoms, 8 k-points, 5 steps): 15 min on 32 vCPUs (AMD EPYC).", "VASP, rev-vdW-DF2 single point with band energies (32 atoms, 18 k-points, bands at 65 k-points): 25 min on 32 vCPUs (AMD EPYC).", "Together these used 27 vCPU-hours."]}}